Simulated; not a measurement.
{"material": "amorphous Ge₅₀Ti₂₆Zr₂₄ oxide", "family": "optical oxide films and glasses", "design": {"base": "Ge", "second": "Ti", "second_percent": 26, "third": "Zr", "third_percent": 24, "fourth": null, "fourth_percent": 0}, "nominal_atomic_percent": {"Ge": 16.67, "O": 66.67, "Ti": 8.67, "Zr": 8.0}, "method": "One cell of this glass, which learned potentials quenched from the melt and DFT then relaxed. One cell's values scatter about the glass's. Springs kept the hot anions from pairing. So fast a quench leaves more disorder than a real glass has, and the composition may really crystallise or unmix. VASP then calculated the cells in r²SCAN+rVV10 at one k-point, without spin. A cell counts as relaxed if no force is over 0.15 eV/Å. A learned potential proposes how the ions follow a strain or a field, and directions in which it slides are pinned. That can leave one cell's modulus a fifth too high. The moduli are Voigt's averages, an upper bound. Neighbours are counted within 1.32 times the cation's usual distance to its three nearest anions, and their means are over the cations. The mean bond length averages each kind of bond's median. The formation energy is from the elements' crystals and molecules, whose runs had their own cutoff and k-meshes, with no correction. The electrons' responses are plain r²SCAN's. The spectrum is of independent electrons on a finer mesh, with the empty bands raised by HSE06's shift. Tauc's line is fitted where α is 30,000 to 200,000 per cm, and no gap is given where it ends well below the cells' lowest transitions. The index is at 633 nm, from ε∞ in a finite field, with that spectrum's dispersion.", "check_against_measurements": {"summary": "Against measurements on dense films and bulk glasses of oxides and oxynitrides, this method's mean error, and its root-mean-square error in a change, were: density 1% low and 5% (45 cases); Young's modulus 18% low and 21% (29 cases); index 1% high and 3% (34 cases); dielectric constant κ 3% low and 37% (76 cases); Tauc gap 13% low and 23% (31 cases, and 1 with no value). Over amorphous materials of all sorts, they were 1% high and 2% for 50 bond lengths, and 1% high and 13% for 53 coordination numbers. No formation energy or thermal conductivity was compared.", "properties": {"density": {"bar": "met", "least_change_taken_as_resolved": "12%"}, "Young's modulus": {"bar": "missed, with an error in a change of 21% (23% among films), against a bar of 11% and 64% for predicting no change", "least_change_taken_as_resolved": "26%"}, "refractive index": {"bar": "missed, with an error in a change of 4.1% among films, against a bar of 3.5% and 19% for predicting no change", "least_change_taken_as_resolved": "7%"}, "dielectric constant κ": {"bar": "missed, with an error in a change of 37% (45% among films), against a bar of 15% and 90% for predicting no change", "least_change_taken_as_resolved": "57%"}, "Tauc gap": {"bar": "missed, with an error in a change of 23%, against a bar of 9% and 39% for predicting no change", "least_change_taken_as_resolved": "26%"}, "mean bond length": {"bar": "missed, with an error in a change of 2.7% among films, against a bar of 2% and 22% for predicting no change", "least_change_taken_as_resolved": "4%"}, "mean coordination number": {"bar": "missed, with an error in a change of 13% (15% among films), against a bar of 10% and 69% for predicting no change", "least_change_taken_as_resolved": "17%"}}}, "atoms_in_the_cell": {"Ge": 17, "O": 68, "Ti": 9, "Zr": 8}, "density_g_per_cm3": 4.158, "youngs_modulus_gpa": 66.139, "mean_coordination": 4.971, "mean_bond_length_angstrom": 1.9, "formation_energy_ev_per_atom": -2.578, "bulk_modulus_gpa": 57.41, "shear_modulus_gpa": 25.283, "failures": [], "structure_from_the_learned_potential": {"cubic_cell_side_angstrom": 11.194, "positions_angstrom": {"Ge": [[9.185, 5.809, 3.944], [2.548, 5.86, 4.471], [0.373, 0.969, 0.538], [11.143, 6.516, 6.072], [4.105, 4.216, 2.492], [5.61, 10.961, 0.524], [3.63, 6.853, 9.966], [6.306, 8.061, 10.727], [6.759, 10.875, 5.075], [10.957, 3.917, 1.7], [8.955, 6.667, 9.321], [6.616, 7.356, 7.694], [2.055, 8.414, 7.556], [10.655, 0.075, 5.464], [8.248, 4.28, 0.171], [7.134, 4.579, 6.176], [5.376, 2.366, 4.526]], "O": [[2.792, 7.139, 8.455], [5.124, 10.352, 5.445], [8.371, 3.775, 7.121], [3.4, 6.891, 5.577], [4.693, 10.192, 1.742], [0.327, 3.185, 6.606], [10.408, 5.592, 2.577], [5.617, 7.39, 9.169], [9.352, 3.421, 1.185], [6.268, 7.829, 1.338], [7.702, 0.564, 9.297], [10.366, 10.804, 7.147], [9.215, 4.983, 9.945], [10.847, 1.844, 8.706], [5.993, 5.472, 7.291], [9.815, 0.892, 0.445], [2.348, 6.376, 11.101], [11.126, 8.189, 0.243], [6.557, 9.782, 10.711], [8.271, 7.08, 3.011], [4.892, 0.865, 10.571], [7.124, 3.288, 10.533], [5.186, 7.86, 3.667], [0.865, 7.971, 6.352], [0.875, 0.17, 1.997], [7.336, 5.291, 1.26], [9.809, 7.038, 5.071], [3.898, 1.585, 5.014], [7.94, 7.338, 10.568], [5.648, 2.405, 8.399], [3.027, 9.563, 4.112], [8.157, 6.521, 7.777], [7.512, 8.997, 8.112], [4.815, 5.795, 2.178], [8.804, 9.717, 1.29], [3.254, 4.326, 4.035], [1.936, 0.901, 7.502], [5.767, 3.46, 5.857], [5.937, 7.921, 6.233], [1.201, 11.184, 5.019], [10.581, 5.599, 7.401], [0.955, 5.417, 5.095], [6.661, 1.226, 4.281], [1.176, 9.464, 8.653], [4.086, 5.163, 9.704], [7.548, 9.748, 4.051], [3.065, 2.904, 9.28], [5.38, 3.11, 2.945], [2.394, 6.715, 2.944], [0.879, 11.19, 10.348], [10.366, 7.602, 9.001], [10.049, 1.605, 4.988], [0.75, 2.673, 0.471], [0.877, 4.106, 9.041], [0.468, 3.162, 3.115], [9.613, 10.175, 9.662], [3.005, 3.811, 6.893], [3.268, 3.692, 1.107], [7.073, 0.758, 0.735], [7.42, 5.432, 4.633], [10.315, 10.126, 4.213], [3.294, 9.377, 6.824], [0.585, 5.073, 0.669], [9.605, 4.249, 4.695], [7.763, 11.166, 6.481], [2.123, 8.801, 1.639], [4.385, 8.024, 11.075], [11.08, 8.263, 2.862]], "Ti": [[6.551, 6.428, 2.411], [11.022, 9.012, 9.922], [6.384, 1.744, 9.875], [4.508, 8.382, 5.254], [8.38, 10.512, 8.047], [0.493, 0.311, 8.51], [10.972, 3.176, 4.811], [8.527, 10.968, 0.021], [1.838, 2.899, 7.906]], "Zr": [[1.159, 9.84, 3.184], [4.595, 4.012, 8.03], [3.119, 11.11, 5.675], [0.84, 6.976, 1.55], [2.195, 4.233, 10.709], [10.166, 3.798, 8.075], [4.006, 8.307, 2.039], [9.06, 8.968, 3.073]]}}, "structure_relaxed_by_dft": {"cubic_cell_side_angstrom": 11.163, "positions_angstrom": {"Ge": [[9.159, 5.783, 3.925], [2.54, 5.852, 4.49], [0.366, 0.962, 0.542], [11.094, 6.498, 6.083], [4.093, 4.229, 2.467], [5.576, 10.94, 0.526], [3.655, 6.836, 9.936], [6.307, 8.037, 10.718], [6.756, 10.855, 5.046], [10.926, 3.903, 1.69], [8.959, 6.646, 9.279], [6.594, 7.334, 7.676], [2.061, 8.386, 7.527], [10.615, 0.065, 5.457], [8.205, 4.269, 0.177], [7.116, 4.572, 6.158], [5.364, 2.381, 4.492]], "O": [[2.793, 7.111, 8.43], [5.12, 10.336, 5.439], [8.337, 3.753, 7.11], [3.383, 6.896, 5.598], [4.674, 10.17, 1.76], [0.307, 3.152, 6.589], [10.391, 5.574, 2.563], [5.592, 7.367, 9.158], [9.309, 3.408, 1.194], [6.291, 7.829, 1.368], [7.684, 0.571, 9.26], [10.356, 10.764, 7.149], [9.195, 4.961, 9.92], [10.822, 1.828, 8.709], [5.973, 5.475, 7.277], [9.776, 0.919, 0.422], [2.349, 6.362, 11.062], [11.058, 8.155, 0.26], [6.537, 9.767, 10.687], [8.258, 7.052, 2.986], [4.855, 0.858, 10.519], [7.08, 3.292, 10.48], [5.179, 7.803, 3.665], [0.848, 7.963, 6.337], [0.846, 0.169, 2.011], [7.293, 5.277, 1.268], [9.762, 7.011, 5.074], [3.88, 1.592, 4.964], [7.933, 7.307, 10.533], [5.635, 2.373, 8.337], [3.03, 9.527, 4.11], [8.151, 6.516, 7.736], [7.478, 8.976, 8.117], [4.77, 5.818, 2.117], [8.798, 9.697, 1.271], [3.269, 4.333, 4.03], [1.937, 0.899, 7.461], [5.737, 3.462, 5.844], [5.943, 7.915, 6.204], [1.193, 11.16, 5.002], [10.544, 5.575, 7.42], [0.948, 5.399, 5.109], [6.665, 1.247, 4.267], [1.193, 9.441, 8.638], [4.089, 5.133, 9.679], [7.499, 9.714, 4.0], [3.07, 2.881, 9.229], [5.395, 3.147, 2.919], [2.383, 6.718, 2.964], [0.874, 11.13, 10.333], [10.364, 7.6, 8.965], [9.985, 1.582, 4.961], [0.749, 2.664, 0.463], [0.885, 4.092, 9.003], [0.474, 3.15, 3.109], [9.575, 10.136, 9.647], [2.998, 3.822, 6.847], [3.243, 3.662, 1.105], [7.038, 0.775, 0.738], [7.387, 5.413, 4.604], [10.281, 10.058, 4.231], [3.303, 9.361, 6.809], [0.583, 5.06, 0.649], [9.577, 4.226, 4.686], [7.79, 11.113, 6.439], [2.106, 8.78, 1.624], [4.393, 7.997, 11.075], [11.043, 8.224, 2.861]], "Ti": [[6.519, 6.417, 2.433], [11.003, 8.999, 9.918], [6.351, 1.737, 9.828], [4.508, 8.37, 5.24], [8.366, 10.475, 8.03], [0.514, 0.302, 8.487], [10.932, 3.137, 4.795], [8.49, 10.951, 0.024], [1.841, 2.898, 7.863]], "Zr": [[1.151, 9.796, 3.185], [4.59, 3.998, 7.993], [3.117, 11.093, 5.661], [0.839, 6.944, 1.543], [2.196, 4.226, 10.668], [10.128, 3.765, 8.077], [3.99, 8.275, 2.041], [9.032, 8.934, 3.053]]}}, "run_times": ["melt and quench on the learned potential PET-MAD-S 1.6 (with VASP's single points, to correct its pressure), 6 runs (99 to 102 atoms): 8,403 to 11,179 s each on 4 vCPUs (AMD EPYC).", "r²SCAN+rVV10 relaxation in VASP, 6 runs (99 to 102 atoms): 1,103 to 3,698 s each on 16 vCPUs (AMD EPYC, Intel Xeon).", "r²SCAN response to a field in VASP, 4 runs (99 to 102 atoms): 1,884 to 4,055 s each on 16 vCPUs (AMD EPYC, Intel Xeon).", "r²SCAN+rVV10 force constants in VASP, 4 runs (99 to 102 atoms): 1,191 to 3,070 s each on 16 vCPUs (AMD EPYC).", "r²SCAN+rVV10 elastic constants in VASP, 6 runs (99 to 102 atoms): 2,090 to 5,204 s each on 16 vCPUs (AMD EPYC, Intel Xeon).", "HSE06 levels in VASP, 4 runs (99 to 102 atoms): 200 to 541 s each on 16 vCPUs (AMD EPYC, Intel Xeon).", "r²SCAN optical spectrum in VASP, 4 runs (99 to 102 atoms): 843 to 1,337 s each on 16 vCPUs (AMD EPYC, Intel Xeon)."]}